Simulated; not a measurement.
{"formula": "Ca6ZnGa", "space_group": "I4/mmm", "property": "plasma frequency and Fermi velocity", "method": {"name": "r²SCAN", "program": "The DFT code and BoltzTraP2 26.3.1", "known_error": "In our tests on 28 metals, its plasma frequencies missed the measured ones by 13% in the median and were mostly too high, most of all in the magnets Fe and FeSn, at 1.7 and 2.6 times the measured."}, "notes": ["BoltzTraP2 interpolated the bands from 525 irreducible k-points. The sums over the Fermi surface are at 300 K, without spin–orbit coupling. The plasma frequency is Drude's, unscreened. All electrons are taken to have one mean free path λ, which isn't calculated. Correlations that make electrons heavier are left out."], "values": {"plasma_frequency_eV": 3.29, "rms_fermi_velocity_1e5_m_per_s": 4.66, "resistivity_times_mean_free_path_1e-16_ohm_m2": 23.0, "lowest_plasma_frequency_eV": 2.71, "highest_plasma_frequency_eV": 4.22, "resistivity_times_mean_free_path_along_best_axis_1e-16_ohm_m2": 14.8, "resistivity_times_mean_free_path_along_worst_axis_1e-16_ohm_m2": 31.8}, "structure": {"cell": {"a": 5.296, "c": 18.958}, "sites": [["Ca", "4e", 0, 0, 0.2504], ["Ca", "8g", 0, 0.5, 0.092], ["Zn", "2a", 0, 0, 0], ["Ga", "2b", 0, 0, 0.5]], "relaxed_in": "r²SCAN", "starting_structure": "a calculated one from the Alexandria database"}, "ground_state": {"method": "r²SCAN", "program": "dft", "energy_above_hull_meV_per_atom": 27, "magnetic_order": "none"}, "notes_on_the_results": {"notes": ["The plasma frequency is 2.71 eV in the ab plane and 4.22 along c, with a root mean square of 3.29. On their own k-mesh, these sums have 0.64 states per eV and atom at the Fermi level.", "The resistivity times λ is 31.8 × 10⁻¹⁶ Ω m² in the ab plane and 14.8 along c, with a harmonic mean of 23.0."]}, "run_times": {"this_property": ["r²SCAN single point with band energies (8 atoms, 243 k-points, bands at 46 k-points): 12 s on 4 vCPUs (AMD EPYC).", "r²SCAN single point with band energies, 6 runs (8 atoms, 243 k-points): from 10 s (bands at 87 k-points) to 17 s (bands at 525 k-points) on 16 vCPUs (AMD EPYC), summing to 78 s.", "BoltzTraP2, band interpolation and Boltzmann transport, 4 runs (8 atoms, 7 bands): from 4 s (46 irreducible k-points) to 7 s (525 irreducible k-points) on 4 vCPUs (AMD EPYC), summing to 19 s.", "Together these used 23 vCPU-minutes."]}}